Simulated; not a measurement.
{"formula": "CeNiNpO6", "space_group": "P-31c", "property": "Mössbauer parameters", "of": {"nucleus": "237Np"}, "method": {"name": "r²SCAN", "program": "dft", "known_error": "In our tests its isomer shifts missed 6 measured ones by 6 mm/s on average, of a range of 92."}, "notes": ["The parameters are for atoms at rest. They are calculated with harder PAW data than usual. Velocities are for the γ ray of 59.54 keV. They are calculated without the U, on the structure and in the magnetic order that r²SCAN+U gave. The coupling is eQVzz, for the ground level's tabulated quadrupole moment Q of +3886 mb (Stone, IAEA, INDC(NDS)-0833, 2021).", "The isomer shift is against NpAl₂, from the density at the nucleus by a straight line that is fitted to the measured shifts of 6 sites. So few sites, of which only one is in a metal, make the known error itself unsure. The one of Np(VI) was missed by 16 mm/s when it was left out of the fit. We haven't compared this nucleus's calculated couplings with measured ones.", "Spin–orbit coupling is left out, which can move the gradients at and beside Ce and Np. In our tests it moved some heavy elements' by next to nothing, and Bi's in Bi₂Se₃ by over half.", "The gradients are those of the magnetic state, whose order, uneven filling of the orbitals or slight distortion can give a site a gradient or an asymmetry that the structure's symmetry forbids.", "The line was fitted to shifts from −57 to +35 mm/s, so one outside that range may be further off.", "The remaining notes are on the crystal's structure and ground state.", "The ground state's moments on neptunium are the spins alone, without the orbital moments that spin–orbit coupling brings. The real moments on neptunium, and their order, may be quite different, or they may vanish.", "In our tests on oxides, the gap in r²SCAN with a U missed measured ones by 0.5 eV on average, and was about as often too wide as too narrow.", "With spin–orbit coupling a gap in r²SCAN+U is usually too narrow, so it needn't be nearer the real one than the gap without.", "r²SCAN+U can choose the wrong magnetic order, or give one to a crystal that really has none."], "caution": "The crystal's structure or ground state is in some doubt; see the notes after the results.", "structure": {"cell": {"a": 5.268, "c": 10.033}, "sites": [["Ce", "2b", 0, 0, 0], ["Ni", "2c", "1/3", "2/3", 0.25], ["Np", "2d", "2/3", "1/3", 0.25], ["O", "12i", 0.0012, 0.3464, 0.6362]], "relaxed_in": "r²SCAN+U (U = 1 eV on Ce, 2.4 eV on Ni and 1 eV on Np)", "starting_structure": "a calculated one from the Alexandria database"}, "values": {"sites": {"Np": {"isomer_shift_mm_per_s": -61, "quadrupole_coupling_mm_per_s": null}}}, "ground_state": {"method": "r²SCAN+U", "program": "dft", "energy_above_hull_meV_per_atom": 54, "magnetic_order": "ferrimagnetic", "kind_of_order_is_decided_in_this_method": false}, "notes_on_the_results": {"notes": ["At Np the calculation gives a quadrupole coupling eQVzz of +20.21 mm/s, from Vzz = +10.3 along c and η = 0, with Vzz in 10²¹ V/m².", "No quadrupole coupling is given as a value, since the f shell may be partly filled, and this calculation can't be relied on for which of its orbitals are filled.", "No hyperfine field is given, since at Np it usually comes mostly from the 5f electrons' orbital moment, which needs spin–orbit coupling.", "The remaining notes are on the crystal's structure and ground state.", "The magnetic order is undecided, since the lowest states are too close to rank with confidence.", "The gap depends on the order: in r²SCAN+U and on the same k-points, another state, with opposed spins and no net moment, has a gap that is 0.05 eV wider.", "The electrons with a U may settle in several states, and this is the lowest that a search found in this cell."]}, "run_times": {"this_property": ["r²SCAN single point (18 atoms, 48 k-points, spin-polarised): 54 s on 4 vCPUs (Intel Xeon).", "r²SCAN single point (18 atoms, 196 k-points, spin-polarised): 44 s on 16 vCPUs (Intel Xeon).", "r²SCAN single point with electric field gradients (18 atoms, 196 k-points, spin-polarised, 800 eV cutoff): 66 s on 16 vCPUs (Intel Xeon).", "Together these used 33 vCPU-minutes."]}}